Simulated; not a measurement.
{"formula": "CoPt5Sb", "space_group": "P4/mmm", "property": "plasma frequency and Fermi velocity", "method": {"name": "r²SCAN", "program": "The DFT code and BoltzTraP2 26.3.1", "known_error": "In our tests on 28 metals, its plasma frequencies missed the measured ones by 13% in the median and were mostly too high, most of all in the magnets Fe and FeSn, at 1.7 and 2.6 times the measured."}, "notes": ["BoltzTraP2 interpolated the bands from 7200 irreducible k-points. The sums over the Fermi surface are at 300 K, without spin–orbit coupling. The plasma frequency is Drude's, unscreened. All electrons are taken to have one mean free path λ, which isn't calculated. Correlations that make electrons heavier are left out.", "These are the figures of the magnetic order that is given, and can change much with that order.", "The remaining notes are on the crystal's structure and ground state.", "r²SCAN puts the magnetic metals Cr, Fe and Co too low in energy beside many of their compounds, so one that has been made can seem unstable, most of all where that element is among its competing phases.", "r²SCAN can give a metal moments that are too large, or that the real one lacks, and can choose the wrong order."], "structure": {"cell": {"a": 3.905, "c": 7.613}, "sites": [["Co", "1a", 0, 0, 0], ["Pt", "1c", 0.5, 0.5, 0], ["Pt", "4i", 0, 0.5, 0.2548], ["Sb", "1d", 0.5, 0.5, 0.5]], "relaxed_in": "r²SCAN", "starting_structure": "a calculated one from the Alexandria database"}, "values": {"plasma_frequency_eV": 3.92, "rms_fermi_velocity_1e5_m_per_s": 4.7, "resistivity_times_mean_free_path_1e-16_ohm_m2": 16.9, "lowest_plasma_frequency_eV": 3.85, "highest_plasma_frequency_eV": 4.06, "resistivity_times_mean_free_path_along_best_axis_1e-16_ohm_m2": 16.7, "resistivity_times_mean_free_path_along_worst_axis_1e-16_ohm_m2": 17.4}, "ground_state": {"method": "r²SCAN", "program": "dft", "energy_above_hull_meV_per_atom": 4, "magnetic_order": "antiferromagnetic"}, "notes_on_the_results": {"notes": ["The plasma frequency is 3.85 eV in the ab plane and 4.06 along c, with a root mean square of 3.92. On their own k-mesh, these sums have 0.44 states per eV and atom at the Fermi level.", "The resistivity times λ is 16.7 × 10⁻¹⁶ Ω m² in the ab plane and 17.4 along c, with a harmonic mean of 16.9."]}, "run_times": {"this_property": ["r²SCAN single point with band energies, 36 runs (14 atoms, 400 k-points, spin-polarised): from 39 s (bands at 66 k-points) to 1.7 min (bands at 320 k-points) on 16 vCPUs (AMD EPYC), summing to 37 min.", "BoltzTraP2, band interpolation and Boltzmann transport, 5 runs (14 atoms): from 5 s (18 bands, 66 irreducible k-points) to 61 s (18 bands, 2,682 irreducible k-points) on 4 vCPUs (AMD EPYC), summing to 96 s.", "BoltzTraP2, band interpolation and Boltzmann transport (14 atoms, 18 bands, 7,200 irreducible k-points): 2.9 min on 32 vCPUs (AMD EPYC).", "Together these used 12 vCPU-hours."]}}